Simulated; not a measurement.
{"formula": "Bi3InSe6", "space_group": "Cmc2_1", "property": "refractive index and optical absorption", "method": {"name": "r²SCAN+rVV10 by independent particles, moved to HSE06's gap, without excitons, local fields, phonons or spin–orbit coupling", "program": "dft", "known_error": "In our tests on 54 crystals with direct gaps over 1.2 eV, it missed the refractive index measured below the gap by 3% on average, while Abbe numbers were about a quarter too high, and absorption near the edge was often only half the measured."}, "notes": ["If p, d or f levels of Bi form a band edge, spin–orbit coupling mixes them, which can brighten a weak or forbidden transition, though not one that parity forbids, and can shrink the spread between polarisations.", "The onsets share the error of HSE06's gap. In our tests on 56 compounds of Tl, Pb or Bi, HSE06 without spin–orbit coupling missed the measured gap by 0.5 eV on average, and was usually too wide.", "The remaining notes are on the crystal's structure and ground state.", "Without spin–orbit coupling, the gap in r²SCAN+rVV10 of a compound of Pb, Bi or Po can be far wider than the real one, as it is in PbTe and Bi₂Te₃.", "With spin–orbit coupling a gap in r²SCAN+rVV10 is usually too narrow, so it needn't be nearer the real one than the gap without."], "caution": "Some of these results are doubtful; see the notes after them.", "structure": {"cell": {"a": 11.509, "b": 14.255, "c": 6.956}, "sites": [["Bi", "4a", 0, 0.0972, 0], ["Bi", "8b", 0.1865, 0.3999, 0.098], ["In", "4a", 0, 0.3011, 0.6267], ["Se", "4a", 0, 0.2769, 0.2638], ["Se", "4a", 0, 0.4642, 0.793], ["Se", "8b", 0.1627, 0.0338, 0.2977], ["Se", "8b", 0.1721, 0.2281, 0.8206]], "relaxed_in": "r²SCAN+rVV10", "starting_structure": "a calculated one from the Alexandria database"}, "values": {"refractive_index_at_long_wavelengths": 3.76, "electronic_permittivity": 14.1, "refractive_index_at_589_nm": 5.1, "refractive_index_at_589_nm_by_polarisation": {"along a": 5.31, "along b": 5.29, "along c": 4.67}, "birefringence_at_long_wavelengths": 0.199, "birefringence_at_589_nm": 0.639, "abbe_number": null, "onset_of_direct_absorption_at_1_per_μm_eV": 1.64, "onset_above_band_gap_eV": 0.11, "onset_of_direct_absorption_at_10_per_μm_eV": 1.78, "direct_absorption_at_589_nm_per_μm": 29, "efficiency_of_an_ideal_solar_cell_0.5_μm_thick_by_direct_absorption_percent": 27.8}, "ground_state": {"method": "r²SCAN+rVV10", "program": "dft", "energy_above_hull_meV_per_atom": 68, "magnetic_order": "none"}, "notes_on_the_results": {"notes": ["Every transition is moved up by 0.25 eV, which makes the least direct gap 1.57 eV, as in HSE06. The band gap in HSE06 is 1.52 eV, and without phonons nothing is absorbed between the two.", "The transition across r²SCAN+rVV10's least direct gap, at Γ, is weak: its Kane energy 2|p|²/m is 0.02 eV, as a mean over polarisations (0.00 along a, 0.07 along b and 0.00 along c). The first transition at that point whose mean Kane energy is 1 eV or more lies 0.15 eV higher.", "Some polarisation reaches 1 per μm at 1.61 eV, and at 1.78 eV all of them do, a spread of 0.17 eV. By axis, it is first reached at 1.61 eV along a, 1.78 eV along b and 1.69 eV along c.", "Up to 9 eV, the mean ε₂, smoothed by 0.1 eV, has a peak of 21 at 3.0 eV.", "Light of 589 nm lies above the direct gap, so the index there is the real part of a complex one, which we haven't tested and which can change fast with the wavelength. The mean index doesn't rise from 656 nm to 486, where it is 5.17 and 4.58, so it has no Abbe number.", "Sunlight (AM1.5G) offers 28.2 mA/cm² above the band gap of 1.52 eV, of which a film 500 nm thick on a mirror, with no reflection at its front, absorbs 24.7. With only the radiative loss of a perfect absorber with that gap, a film's efficiency would be 27.8%.", "Spin–orbit coupling, which is left out, narrows the least direct gap by 0.44 eV, and may move the onsets by as much. A solar cell's efficiency could be far from this one.", "The remaining notes are on the crystal's structure and ground state.", "Another structure of this formula, one from the Materials Project in space group R3m, lies 64 meV per atom below the crystal.", "The ground state's band edges weren't searched for again with spin–orbit coupling, so its gap with that may be too wide."]}, "run_times": {"this_property": ["HSE06 single point with band energies (20 atoms, 36 k-points, bands at 8 k-points): 74 s on 32 vCPUs (AMD EPYC).", "r²SCAN+rVV10 single point with independent-particle optics (20 atoms, 32 k-points, 16-point k-mesh for the optics, 255 bands, k·p interpolation between the k-points): 2.4 min on 4 vCPUs (AMD EPYC).", "r²SCAN+rVV10 single point with independent-particle optics (20 atoms, 32 k-points, 1 k-point for the optics, 32 empty bands): 80 s on 4 vCPUs (AMD EPYC).", "Together these used 55 vCPU-minutes."]}}